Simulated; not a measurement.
{"formula": "VWSe4", "space_group": "P-6m2", "property": "magnetic ground state among collinear orders", "method": {"name": "r²SCAN+rVV10", "program": "dft", "known_error": "On metals of V to Ni other than oxides and halides in our tests, it told rightly whether a magnet has a net moment or is an antiferromagnet in 82 of 96, made strong magnets' net moments 14% too large on average, and gave moments to 13 of 22 that have no magnetic order. Its competing phases and elements may have used any of our builds. Put on one zero, their energies agreed within 0.13 meV per atom in nine of ten, but about one magnetic run in fifty ended in another state."}, "notes": ["The moments are spins alone, and a site's is that within a sphere whose radius is about 0.4 of its atom's shortest bond.", "A label such as Se2 counts that element's sites, in the structure's order.", "The values with spin–orbit coupling rest on a further run, with no atom moved and the spins started along c. All the others leave it out.", "Moments that are too large can reverse the polarisation's sign, as they do in iron.", "In our tests, without rVV10, r²SCAN made most magnetic metals' net moments too large, a few by over half. A weak moment can be several times too large, and even a large one may not be real."], "caution": "Some of these results are doubtful; see the notes after them.", "values": {"magnetic_order": "ferromagnetic", "kind_of_order_is_decided_in_this_method": false, "net_moment_μB_per_formula_unit": 0.99, "magnetisation_T": 0.094, "site_moments_μB": {"V": 1.03, "Se2": -0.09}, "spin_polarisation_at_fermi_level_percent": -37, "with_spin_orbit": {"sizes_of_spin_moments_μB": {"V": 1.02}, "net_spin_moment_μB_per_formula_unit": 0.98}, "without_it_on_the_same_k_points": {"sizes_of_spin_moments_μB": {"V": 1.03}, "net_spin_moment_μB_per_formula_unit": 0.99}, "list_of_orders": [{"order": "spins opposed in none of the V–V pairs at 3.31 Å and all at 12.99 Å", "energy_meV_per_magnetic_atom": 0.0}, {"order": "parallel spins", "energy_meV_per_magnetic_atom": 0}, {"order": "spins opposed in none of the V–V pairs at 3.31 Å and half at 12.99 Å", "energy_meV_per_magnetic_atom": 0.0}, {"order": "spins opposed in 1/3 of the V–V pairs at 3.31 Å and none at 12.99 Å (0.5 to 1.1 μB on V)", "energy_meV_per_magnetic_atom": 45}]}, "structure": {"cell": {"a": 3.314, "c": 12.994}, "sites": [["V", "1a", 0, 0, 0], ["W", "1d", "1/3", "2/3", 0.5], ["Se", "2g", 0, 0, 0.3722], ["Se", "2h", "1/3", "2/3", 0.1221]], "relaxed_in": "r²SCAN+rVV10", "starting_structure": "a calculated one, made by putting other elements into a structure from the Materials Project or the Crystallography Open Database and relaxing it with the learned potential PET-OMat"}, "ground_state": {"method": "r²SCAN+rVV10", "program": "dft", "energy_above_hull_meV_per_atom": 4}, "notes_on_the_results": {"notes": ["By their coarse meshes of k-points, the list's energies can be several meV off.", "The polarisation is averaged over about 0.1 eV, and is negative since it favours the minority spin.", "The magnetic order is undecided, since the lowest states are too close to rank with confidence. One of them has opposed spins and no net moment, and the values are for another.", "This is the lowest state found from 11 collinear starts. The list's distances and energies, per V, are from rougher runs with fewer k-points, on the structure relaxed from parallel spins. With the full k-points, and relaxed only where that promised a gain, the best other state lies within 0.1 meV per V of it. The list leaves out further states, from +108 up.", "The V ions lie on a symmetry axis and, by a rough count from the net moment, may have their d level partly filled, and no run started from a Jahn–Teller distortion that alternates from ion to ion. So r²SCAN+rVV10 could have missed a gap that needs such a distortion, or an order of the orbitals or charges.", "It isn't a half-metal: the majority spin has a gap of 0.07 eV, but the bands that touch have opposite spins.", "The ground state's bands, in r²SCAN+rVV10, touch or overlap only slightly, and that functional can close a real gap."]}}